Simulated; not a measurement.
{"formula": "RhAu5Zn8", "space_group": "I-4", "property": "orbital make-up of the electronic states", "method": {"name": "r²SCAN, with Löwdin's projections of the states", "program": "our DFT code", "known_error": "In our tests on 61 crystals, our DFT code and VASP agreed within 0.05 eV on a centre and 1 point on a share nine times in ten, but another choice of orbitals often changes a share by 10 to 60% of itself, and typically moves a centre by 0.1 eV, or by 0.3 for an early metal's d and 0.7 for a metal's p."}, "notes": ["Our DFT code projects the states on free atoms' orbitals, made orthogonal by Löwdin's method, and our own script averages over energy, so counts and shares are approximate.", "A shell's centre is the mean energy of the middle 80% of its filled states, over all its element's atoms, and its marks are the means around their 10% and 90% points. Its count includes its share of the bonds, so a formally empty shell has one too.", "In our tests against measurement (in arXiv:1505.05245 and arXiv:2007.11150), r²SCAN put the d states of Zn and Cd 1.6 to 3.2 eV too high.", "Energies are from the Fermi level, and states are counted down to −12 eV, or −17 for Zn 3d. A shell may have gaps between its marks, so its centre is a mean and needn't be a level. Weight in a distant band can pull a mark far out, and the centre too.", "Densities of states are of both spins, and are converged to about 5%, except beside narrow peaks and in dips. Those at the Fermi level are averaged over about 0.1 eV, so beside a steep edge they take in its tail.", "These states are calculated without spin–orbit coupling, which would split Au 5d."], "caution": "Some of these results are doubtful; see the notes after them.", "structure": {"cell": {"a": 7.727, "c": 7.534}, "sites": [["Rh", "2a", 0, 0, 0], ["Au", "2c", 0, 0.5, 0.25], ["Au", "8g", 0.1149, 0.2669, 0.6264], ["Zn", "8g", 0.0709, 0.161, 0.2929], ["Zn", "8g", 0.0905, 0.3162, 0.9701]], "relaxed_in": "r²SCAN", "starting_structure": "a calculated one from the Alexandria database"}, "values": {"filled_shells": {"Rh 4d": {"electrons_per_atom": 8.9, "centre_eV": -2.18, "lower_mark_eV": -4.4, "upper_mark_eV": -1.0}, "Au 5d": {"electrons_per_atom": 9.8, "centre_eV": -5.14, "lower_mark_eV": -7.1, "upper_mark_eV": -4.0}, "Zn 3d": {"electrons_per_atom": 10.0, "centre_eV": -7.74, "lower_mark_eV": -8.2, "upper_mark_eV": -6.8}}, "states_at_the_fermi_level_per_eV_per_atom": 0.31, "mean_states_per_eV_per_atom_in_ranges_from_the_fermi_level": {"−1.5 to 0 eV": 0.31, "−0.3 to 0 eV": 0.27, "0 to 0.3 eV": 0.32, "0 to 1.5 eV": 0.33}, "shares_at_the_fermi_level_percent": {"Rh 4d": 12, "Au 5d": 6, "Zn 3d": 2, "the rest": 81}, "states_at_the_fermi_level_per_eV_per_atom_of_its_element": {"Rh 4d": 0.51, "Au 5d": 0.052, "Zn 3d": 0.008}}, "ground_state": {"method": "r²SCAN", "program": "our DFT code", "energy_above_hull_meV_per_atom": 104, "magnetic_order": "none"}, "notes_on_the_results": {"notes": ["Within 1.5 eV of the Fermi level the density of states, per eV and atom and averaged over about 0.1 eV, is highest (0.44) at −1.25 eV. Within 1.5 eV of the Fermi level it is lowest (0.26) at −0.35 eV.", "The rest of the states lies in shells that aren't named, such as most elements' outer s, or in no orbital, as between the atoms. At the Fermi level it is so large that the named shells are a poor description. Most metals' empty p shells aren't projected on, so their neighbours' counts and shares take in part of that weight."]}, "run_times": {"this_property": ["Our DFT code, r²SCAN single point with density of states (14 atoms, 7×7×7 k-mesh, 12×12×12 k-mesh for the density of states): 1.9 min on 16 vCPUs (Intel Xeon)."]}}